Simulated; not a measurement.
{"formula": "LaCeN2I", "space_group": "P2_1/m", "property": "Bader charges", "method": {"name": "r²SCAN+rVV10, with Bader's analysis of the density", "program": "our DFT code", "known_error": "In our tests on over 100 crystals, our DFT code's and VASP's mean charges of an element differed by 0.01 e in the median, and by about 0.3 e at most, in perchlorates, where our DFT code's match a calculation with all the electrons."}, "notes": ["Sites are numbered by element in the order of the structure's list, and are given only where an element's atoms differ by 0.05 e or more.", "A Bader charge is not an oxidation state: in a salt it's usually smaller, and in an alloy it also counts how the atoms share the space.", "Our own script averages the atoms' charges, and gives any maximum of the density on a bond between two like atoms of a non-metal or metalloid to those atoms.", "The values leave out spin–orbit coupling.", "The remaining notes are on the crystal's structure and ground state.", "The gap in r²SCAN+rVV10 is typically 20 to 30% too narrow, by our tests."], "structure": {"cell": {"a": 7.383, "b": 4.227, "c": 8.187, "beta": 106.43}, "sites": [["La", "2e", 0.1599, 0.25, 0.4197], ["Ce", "2e", 0.1354, 0.25, 0.9059], ["N", "2e", 0.9872, 0.25, 0.1109], ["N", "2e", 0.995, 0.25, 0.6363], ["I", "2e", 0.5431, 0.25, 0.2499]], "relaxed_in": "r²SCAN+rVV10", "starting_structure": "a calculated one from the Alexandria database"}, "values": {"mean_charges_e": {"La": 1.86, "Ce": 1.97, "N": -1.54, "I": -0.75}, "charges_of_unlike_sites_e": {"N1": -1.49, "N2": -1.58}, "mean_basin_volumes_Å3": {"La": 22.0, "Ce": 19.8, "N": 16.1, "I": 48.5}}, "ground_state": {"method": "r²SCAN+rVV10", "program": "our DFT code", "energy_above_hull_meV_per_atom": 0, "magnetic_order": "none"}, "run_times": {"this_property": ["Our DFT code, r²SCAN+rVV10 single point with Bader charges (10 atoms, 168 k-points): 28 s on 16 vCPUs (Intel Xeon)."]}}